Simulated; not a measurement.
{"formula": "TlCl", "space_group": "Cmcm", "property": "Bader charges", "method": {"name": "r²SCAN+rVV10, with Bader's analysis of the density", "program": "our DFT code", "known_error": "In our tests on over 100 crystals, our DFT code's and VASP's mean charges of an element differed by 0.01 e in the median, and by about 0.3 e at most, in perchlorates, where our DFT code's match a calculation with all the electrons."}, "notes": ["A Bader charge is not an oxidation state: in a salt it's usually smaller, and in an alloy it also counts how the atoms share the space.", "Our own script averages the atoms' charges, and gives any maximum of the density on a bond between two like atoms of a non-metal or metalloid to those atoms.", "The values leave out spin–orbit coupling.", "The remaining notes are on the crystal's structure and ground state.", "A real form can lie above another if it is made at high pressure or temperature. DFT can also misrank two forms, as r²SCAN puts rutile above anatase, and hcp Co above bcc.", "Without spin–orbit coupling, the gap in r²SCAN+rVV10 of a halide of Tl or Pb is typically about 10% too narrow.", "With spin–orbit coupling a gap in r²SCAN+rVV10 is usually too narrow, so it needn't be nearer the real one than the gap without."], "structure": {"cell": {"a": 4.131, "b": 11.875, "c": 4.788}, "sites": [["Tl", "4c", 0, 0.1107, 0.25], ["Cl", "4c", 0, 0.3606, 0.25]], "relaxed_in": "r²SCAN+rVV10", "starting_structure": "a calculated one from the Materials Project"}, "values": {"mean_charges_e": {"Tl": 0.72, "Cl": -0.72}, "mean_basin_volumes_Å3": {"Tl": 28.7, "Cl": 30.0}}, "ground_state": {"method": "r²SCAN+rVV10", "program": "our DFT code", "energy_above_hull_meV_per_atom": 14, "magnetic_order": "none"}, "notes_on_the_results": {"notes": ["The remaining notes are on the crystal's structure and ground state.", "The crystal lies 14 meV per atom above another structure of this formula, a measured one (COD 9008794) in space group Pm-3m."]}, "run_times": {"this_property": ["Our DFT code, r²SCAN+rVV10 single point with Bader charges (4 atoms, 320 k-points): 7 s on 4 vCPUs (AMD EPYC)."]}}